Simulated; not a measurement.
{"formula": "MgF2", "space_group": "P4_2/mnm", "property": "point defect", "of": {"defect": "interstitial H"}, "method": {"name": "HSE06 supercell at one k-point, with the atoms held where r²SCAN left them after a search in PBEsol, and corrected for its size", "program": "VASP 6.6.1, with our DFT code for the band gap and the permittivities, and pydefect 0.10.1 for the correction", "known_error": "Hydrogen's levels were 0.09 eV from measured ones on average in eight semiconductors, though in wide gaps it came out deep where a shallow state is also seen."}, "notes": ["Charges from +1 to −1 were calculated, in a supercell of 78 atoms whose images lie 9.7 Å apart. There, at one mean-value k-point, away from Γ, VASP relaxed eleven defect structures with PBEsol, and then, with r²SCAN, the best at each charge that the defect held. A relaxation stops, often at its first step in the second functional, once it is predicted to gain under 4 meV more in the first or 8 meV in the second, and that gain is counted. One that runs out of steps may have up to 50 meV left. The size correction (after Kumagai and Oba) uses a static permittivity of 4.6 to 5.4 by axis.", "Only the nearest neighbours are listed, so longer bonds may be left out.", "The remaining notes are on the crystal's structure and ground state.", "The gap of a halide in r²SCAN is typically 25 to 35% too narrow, by our tests."], "caution": "Some of these results are doubtful; see the notes after them.", "structure": {"cell": {"a": 4.622, "c": 3.046}, "sites": [["Mg", "2a", 0, 0, 0], ["F", "4f", 0.303, 0.303, 0]], "relaxed_in": "r²SCAN", "starting_structure": "a calculated one from the Materials Project"}, "values": {"host_band_gap_eV": 9.47, "stable_charges": [1, -1], "transition_levels": [{"charges": "+1/-1", "above_valence_band_eV": 6.76, "below_conduction_band_eV": 2.72}]}, "ground_state": {"method": "r²SCAN", "program": "our DFT code", "energy_above_hull_meV_per_atom": 0, "magnetic_order": "none"}, "notes_on_the_results": {"notes": ["VASP then ran HSE06 on three of the defect's structures and on the perfect cell, with the atoms held. Those are the states that were stable in r²SCAN or might become so, and the hybrid hasn't tested any other charge. The valence-band top is the perfect cell's highest level, moved by r²SCAN's step from its k-point to the true top, and the gap of 9.5 eV is HSE06's by our DFT code.", "As the Fermi level rises through the gap, the defect's charge goes from +1 to −1. (+1/−1) lies 6.76 eV above the valence-band top and 2.72 eV below the conduction-band bottom. It takes more than one electron at once (negative U), and there the charge 0 lies 0.14 eV higher.", "Counting from the valence-band top, the study from r²SCAN's energies, in the same gap, has (+1/−1) at 6.66 eV.", "At a charge of +1, it has 2 F at 1.15 to 1.20 Å. At a charge of −1, it has 3 Mg at 2.00 to 2.21 Å and 4 F at 2.12 to 2.40 Å, and one F atom has moved 0.8 Å away from it.", "HSE06 often makes so wide a gap too narrow, by a few tenths of an eV or, in the widest, by over 2 eV, so levels may lie further from one edge or both than is given, and one just inside the true gap may be missed.", "The remaining notes are on the crystal's structure and ground state.", "The crystal's relaxation began in space group Pnnm with 6 atoms in the primitive cell, and ended within 0.03 Å of the higher symmetry of space group P4_2/mnm."]}, "run_times": {"this_property": ["Our DFT code, r²SCAN single point (6 atoms, 128 k-points): 4 s on 4 vCPUs (AMD EPYC).", "Our DFT code, HSE06 single point with band energies (6 atoms, 108 k-points, bands at 2 k-points): 10 s on 16 vCPUs (AMD EPYC).", "Our DFT code, r²SCAN single point with band energies (6 atoms, 490 k-points, bands at 4 k-points): 8 s on 4 vCPUs (AMD EPYC).", "Our DFT code, r²SCAN DFPT Γ-point phonons, permittivity and Born charges with their ground state (6 atoms, 128 k-points, further k-points of its own for the field's response): 13 s on 4 vCPUs (AMD EPYC).", "pydefect, finite-size charge corrections, 13 runs: 2 to 3 s each on 4 vCPUs (AMD EPYC), summing to 35 s.", "Its runs, timed or not, include those on the perfect crystal, and the semilocal search for the defect's structures."]}}